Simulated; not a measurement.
{"formula": "KTlAg2Br6", "space_group": "R3", "property": "Bader charges", "method": {"name": "r²SCAN+rVV10, with Bader's analysis of the density", "program": "our DFT code", "known_error": "In our tests on over 100 crystals, our DFT code's and VASP's mean charges of an element differed by 0.01 e in the median, and by about 0.3 e at most, in perchlorates, where our DFT code's match a calculation with all the electrons."}, "notes": ["A Bader charge is not an oxidation state: in a salt it's usually smaller, and in an alloy it also counts how the atoms share the space.", "Our own script averages the atoms' charges, and gives any maximum of the density on a bond between two like atoms of a non-metal or metalloid to those atoms.", "The values leave out spin–orbit coupling.", "The remaining notes are on the crystal's structure and ground state.", "r²SCAN+rVV10 puts Cu's and Ag's filled d levels too high, so such a compound's gap is typically 1 to 2 eV too narrow, and can close."], "values": {"mean_charges_e": {"K": 0.84, "Tl": 1.14, "Ag": 0.54, "Br": -0.51}, "mean_basin_volumes_Å3": {"K": 21.3, "Tl": 20.1, "Ag": 20.2, "Br": 35.9}}, "structure": {"cell": {"a": 7.211, "c": 20.05}, "sites": [["K", "3a", 0, 0, 0], ["Tl", "3a", 0, 0, 0.4832], ["Ag", "3a", 0, 0, 0.2972], ["Ag", "3a", 0, 0, 0.815], ["Br", "9b", 0, 0.341, 0.8888], ["Br", "9b", 0.0081, 0.6045, 0.0617]], "relaxed_in": "r²SCAN+rVV10", "starting_structure": "a calculated one from the Alexandria database"}, "ground_state": {"method": "r²SCAN+rVV10", "program": "our DFT code", "energy_above_hull_meV_per_atom": 39, "magnetic_order": "none"}, "run_times": {"this_property": ["Our DFT code, r²SCAN+rVV10 single point with Bader charges (10 atoms, 5×5×5 k-mesh): 66 s on 4 vCPUs (Intel Xeon)."]}}